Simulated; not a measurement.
{"title": "Co-reactant's ligand exchange, on α-cristobalite SiO₂(101) with 4.9 single silanols per nm²: first AlMe₂Cl monomer binds at O–H and loses Me as CH₄; and in this step NH₃ replaces the grafted group's Me with NH₂, releasing CH₄", "sort": "co-reactant's ligand exchange", "process": "Steps of this sort occur in a co-reactant's half-cycle of atomic layer deposition. These molecules and this surface are one of many combinations that were calculated for comparison, and need not be a working process.", "equation": "O–AlMeCl* + NH₃ → O–AlCl(NH₂)* + CH₄", "notation": "A star marks what is bound to the surface. The atoms before a grafted atom count the surface's hydrogens that its ligands have taken, and it may be bonded to more. Me is methyl.", "surface": "α-cristobalite SiO₂(101) with 4.9 single silanols per nm², carrying the product of O–H* + AlMe₂Cl → O–AlMeCl* + CH₄. Its Al atom is bonded to one O and one OH of the face's own", "molecules": ["AlMe₂Cl, chlorodimethylaluminium (DMAC)", "NH₃, ammonia", "CH₄, methane"], "series": [{"series": "on several surfaces: first AlMe₂Cl monomer binds at X–H and loses Me as CH₄; and in this step NH₃ replaces the grafted group's Me with NH₂, releasing CH₄", "what_changes": "the surface", "here": "α-cristobalite SiO₂(101) with 4.9 single silanols per nm²"}, {"series": "on α-cristobalite SiO₂(101) with 4.9 single silanols per nm²: first a precursor of Al binds at O–H and loses Me as CH₄; and in this step NH₃ replaces the grafted group's Me with NH₂, releasing CH₄", "what_changes": "the rest of the precursor", "here": "AlMe₂Cl monomer"}, {"series": "on α-cristobalite SiO₂(101) with 4.9 single silanols per nm²: first AlMe₂Cl monomer binds at O–H and loses Me as CH₄; and in this step NH₃ replaces the grafted group's L with NH₂, releasing HL", "what_changes": "which ligand L reacts", "here": "Me"}, {"series": "on α-cristobalite SiO₂(101) with 4.9 single silanols per nm²: first AlMe₂Cl monomer binds at O–H and loses Me as CH₄; and in this step HY replaces the grafted group's Me with Y, releasing CH₄", "what_changes": "the molecule HY", "here": "NH₃"}], "method": {"slab": "The slab was cut from the bulk crystal, with two sheets of tetrahedra. Its lowest layers are held at the bulk's places, and their cut bonds are capped with H. Its top was annealed with the learned potential PET-MAD-S 1.6, and r²SCAN+rVV10 then chose among several forms. The cell has r²SCAN+rVV10's own lattice constants. For this record DFT relaxed all but the 40 held atoms of the slab's 117 (AlSi₃₂CH₁₈O₆₄Cl), in a periodic cell of 12.86 by 12.86 Å at 99° (1.63 nm²) that is 25 Å high.", "dft": "Plane-wave PAW DFT in our DFT code, with a cutoff of 540 eV (around which the plane waves fade out), the Γ point alone, Gaussian smearing of 0.01 eV and a dipole correction. Each gas is one molecule in a box, at the same cutoff. Structures were converged on r²SCAN+rVV10's own forces, to 0.03 eV/Å unless a doubt says otherwise, by our optimiser, in which a learned potential only chooses the next point. Each energy is then a single point with a search for lower electronic states, magnetic ones included. The values in HSE06-D3(BJ), rev-vdW-DF2, RPBE and ωB97M-V are such single points on r²SCAN+rVV10's structures, and not those methods' own minima or saddles. RPBE has no dispersion term, so can put a state that dispersion binds, as it does a large adsorbed molecule, far too high.", "search": "Paths were searched with the potential PET-MAD (PET-MAD-S 1.6, learned from r²SCAN without spin), with D3(BJ) added. From 3 choices of reacting atoms it relaxed 232 poses with the bonds half made, tried to climb from 36 of them to saddles, and drove the bonds from 20 other starts, and found 27 paths, repeats included. The choices were of these sorts: at the grafted Al, with the molecule's hydrogen going straight to the Me; at the grafted Al, with the molecule's proton passed on by an OH bonded to one Si; at the grafted Al, with the molecule's proton passed on by an OH bonded to one Al and one Si. A second learned potential made 146 further searches for saddles and relaxed 200 poses of the adsorbed gas. 5 of the lowest paths were then tried in DFT. The record gives one that runs downhill from the gas if there is one, and otherwise the lowest, preferring those without side reactions. Each saddle has a negative curvature in DFT, and was followed down on both sides. A lower path, or another reaction altogether, may exist. Any barrier between the gas and the path's start wasn't searched for in DFT.", "clusters": "A value “on a cluster” is the slab's in ωB97M-V, plus the named method's less ωB97M-V's on CH15AlClNO3Si2, which is cut from each structure around the reacting atoms, with H on its 7 cut bonds. A gas is its own cluster. Those runs are our DFT code's, all-electron and scalar-relativistic, with the functionals in x2c-TZVPPall with added diffuse functions, and with no counterpoise correction. CCSD(T) is on restricted Hartree–Fock orbitals, with a frozen core and frozen natural orbitals, in x2c-TZVPPall, and MP2 adds the step to x2c-QZVPPall with diffuse functions, without extrapolating. Whatever the cluster leaves out, such as most of a molecule's binding by dispersion, stays the hybrid's. As a test of the cut, the change from r²SCAN+rVV10 to ωB97M-V in the barrier differs by 0.04 eV between cluster and slab, or 3% of that value.", "zero_point_terms": "They are harmonic, from the vibrations of 14 atoms at and around the reacting bonds, with all the others held. Each is for r²SCAN+rVV10's own states, and needn't suit a method whose value is between others.", "warnings": "The optimiser's points go through the program's interface for dynamics, which can warn of a trajectory's energy whenever the search jumps to an unrelated structure. A real change of electronic state at a given structure shows against its single point, and is then listed as a doubt."}, "known_errors": ["This sort of step missed our check against measurements. Against 4 measured apparent activation energies, of silanes with silica's OH and of water with Al–CH₃, with zero-point terms added, r²SCAN+rVV10 was off by 0.27 eV on average (31% of their mean size), and too low in 2. On the same structures the error was 0.26 eV (30%) in HSE06-D3(BJ), 0.28 eV (33%) in rev-vdW-DF2, 0.48 eV (56%) in RPBE. Of 5 differences over 0.3 eV between those cases, r²SCAN+rVV10 had the right sign in 3, and was off by 0.45 eV (55%) on average. One reference was measured in supercritical CO₂, and one is our slope through two measured rates. No barrier of a metal precursor, or on a nitride, was checked. As a rough test of energies, one molecule's ligand exchanges in r²SCAN+rVV10 released this share of a whole cycle's measured heat, which includes the film's condensation: 72% for Al₂O₃.", "In 97 random steps of this kind, searched with one potential, a second search with twice the tries found a path more than 0.1 eV lower, or one with no barrier, in 16, where barriers averaged 0.9 eV. Three slower ones hadn't ended, and neither search can find a mechanism that wasn't among its routes.", "On our structures, mostly of non-metals, VASP's single points repeated 133 of r²SCAN+rVV10's barriers to 0.008 eV on average (1% of their mean size), and 159 reaction energies to 0.012 eV (1%). A finer k-mesh moved such values by under 0.01 eV on average (under 1%), and by 0.17 eV at most.", "Energies are electronic ones, extrapolated to no smearing, with no zero-point, thermal or entropy terms and no spin–orbit coupling. They hold for this slab and coverage, and the slab's size wasn't varied for this case."], "reacting_bonds": {"site_and_mechanism": "at the grafted Al, with the molecule's proton passed on by an OH bonded to one Al and one Si", "bonds_to_form": ["Al112–N118", "H119–O105", "H102–C113"], "bonds_to_break": ["N118–H119", "O105–H102", "Al112–C113"]}, "outcome": "One saddle was found on the path.", "values": [{"quantity": "barrier", "definition": "The energy of the saddle less that of the path's start.", "eV": {"r²SCAN+rVV10": 1.29, "CCSD(T) on a cluster": 1.49, "HSE06-D3(BJ)": 1.37, "rev-vdW-DF2": 1.25, "RPBE": 1.38, "ωB97M-V": 1.47}, "agreement": "The slab's 4 methods with dispersion span 0.22 eV, or 17% of r²SCAN+rVV10's value.", "zero_point_term_to_add_eV": {"r²SCAN+rVV10": -0.1}}, {"quantity": "saddle's energy from the gas", "definition": "The energy of the saddle less that of the reactants apart. It's negative where the saddle lies below the gas's level.", "eV": {"r²SCAN+rVV10": 0.03, "CCSD(T) on a cluster": 0.28, "HSE06-D3(BJ)": 0.08, "rev-vdW-DF2": 0.07, "RPBE": 0.38, "ωB97M-V": 0.27}, "agreement": "The slab's 4 methods with dispersion agree on the sign, and span 0.24 eV.", "zero_point_term_to_add_eV": {"r²SCAN+rVV10": 0.03}}, {"quantity": "reverse barrier", "definition": "The energy of the saddle less that of the path's end.", "eV": {"r²SCAN+rVV10": 1.09, "CCSD(T) on a cluster": 1.3, "HSE06-D3(BJ)": 1.1, "rev-vdW-DF2": 1.03, "RPBE": 1.09, "ωB97M-V": 1.26}, "agreement": "The slab's 4 methods with dispersion span 0.23 eV, or 21% of r²SCAN+rVV10's value.", "zero_point_term_to_add_eV": {"r²SCAN+rVV10": -0.01}}, {"quantity": "adsorption energy", "definition": "The energy of the path's start less that of the reactants apart. It's negative where the gas binds. The value includes a change of the surface's own, in which O105–Al112 parted. Only places near the reacting sites were searched.", "eV": {"r²SCAN+rVV10": -1.26, "CCSD(T) on a cluster": -1.2, "HSE06-D3(BJ)": -1.29, "rev-vdW-DF2": -1.18, "RPBE": -1.0, "ωB97M-V": -1.2}, "agreement": "The slab's 4 methods with dispersion agree on the sign, and span 0.11 eV, or 9% of r²SCAN+rVV10's value. RPBE, without dispersion, has the same sign as r²SCAN+rVV10.", "zero_point_term_to_add_eV": {"r²SCAN+rVV10": 0.12}}, {"quantity": "reaction energy", "definition": "The energy of the products apart less that of the reactants apart. It's negative where the step releases energy. The surface after was relaxed from this path's end, and may not be in its lowest form.", "eV": {"r²SCAN+rVV10": -0.89, "CCSD(T) on a cluster": -0.84, "HSE06-D3(BJ)": -0.84, "rev-vdW-DF2": -0.81, "RPBE": -0.8, "ωB97M-V": -0.82}, "agreement": "The slab's 4 methods with dispersion agree on the sign, and span 0.08 eV, or 9% of r²SCAN+rVV10's value. RPBE, without dispersion, has the same sign as r²SCAN+rVV10.", "zero_point_term_to_add_eV": {"r²SCAN+rVV10": 0.01}}, {"quantity": "reaction energy to the lowest product found", "definition": "The same equation's energy, to the lowest product of a separate search over sites and conformers, which a learned potential proposed and DFT relaxed. No path to that product was calculated. This case's series take this value. Its route or site, before it relaxed: at the grafted Al, with the molecule's proton passed on by an OH bonded to one Si. In it O97 is bonded to H119 and Si73; Al112 is bonded to O98, N118, O105 and Cl117; N118 is bonded to H120, H121 and Al112; H119 is bonded to O97.", "eV": {"r²SCAN+rVV10": -1.11, "HSE06-D3(BJ)": -1.03, "rev-vdW-DF2": -1.04, "RPBE": -0.93, "ωB97M-V": -1.01}, "agreement": "The slab's 4 methods with dispersion agree on the sign, and span 0.10 eV, or 9% of r²SCAN+rVV10's value. RPBE, without dispersion, has the same sign as r²SCAN+rVV10."}, {"quantity": "reaction energy before anything leaves", "definition": "The energy of the path's end less that of the reactants apart.", "eV": {"r²SCAN+rVV10": -1.06, "CCSD(T) on a cluster": -1.02, "HSE06-D3(BJ)": -1.03, "rev-vdW-DF2": -0.96, "RPBE": -0.71, "ωB97M-V": -0.99}, "agreement": "The slab's 4 methods with dispersion agree on the sign, and span 0.10 eV, or 9% of r²SCAN+rVV10's value. RPBE, without dispersion, has the same sign as r²SCAN+rVV10.", "zero_point_term_to_add_eV": {"r²SCAN+rVV10": 0.03}}, {"quantity": "desorption energy of what leaves", "definition": "The energy of the products apart less that of the path's end. It includes the surface's relaxation afterwards, and no barrier to it was searched for.", "eV": {"r²SCAN+rVV10": 0.17, "CCSD(T) on a cluster": 0.17, "HSE06-D3(BJ)": 0.18, "rev-vdW-DF2": 0.15, "RPBE": -0.09, "ωB97M-V": 0.18}, "agreement": "The slab's 4 methods with dispersion agree on the sign, and span 0.03 eV, or 18% of r²SCAN+rVV10's value. RPBE, without dispersion, has the opposite sign to r²SCAN+rVV10.", "zero_point_term_to_add_eV": {"r²SCAN+rVV10": -0.03}}], "rate_constants": {"about": "log₁₀ of rates in s⁻¹ over one saddle at one site, by harmonic transition-state theory. Each takes its method's energies, and r²SCAN+rVV10's quantum vibrations of the atoms that the zero-point terms cover, with those under 50 cm⁻¹ raised to that. The spread is that of the methods with dispersion. It isn't the whole error, since tunnelling, other paths, anharmonic motion and the other atoms' entropy are left out. None is given where a barrier is too low for the theory, or from a molecule that the method binds by under 3kT. They haven't been checked against measurements, and aren't rates of growth or etching.", "tables": [{"of": "From the gas over the saddle. It's for a free site and an ideal gas at 1 Torr, and holds while adsorbed molecules mostly desorb again. None is given where they would mostly fill the site.", "rates": [{"celsius": 300, "log10_per_second": {"r²SCAN+rVV10": 1.1, "CCSD(T) on a cluster": -1.2, "HSE06-D3(BJ)": null, "rev-vdW-DF2": 0.7, "RPBE": -2.0, "ωB97M-V": -1.0}}, {"celsius": 400, "log10_per_second": {"r²SCAN+rVV10": 1.1, "CCSD(T) on a cluster": -0.8, "HSE06-D3(BJ)": 0.8, "rev-vdW-DF2": 0.8, "RPBE": -1.5, "ωB97M-V": -0.6}, "spread_in_decades": 1.9}]}, {"of": "From the path's start over the saddle. The molecule can desorb instead, so this doesn't rank gases by how readily they react.", "rates": [{"celsius": 100, "log10_per_second": {"r²SCAN+rVV10": -4.3, "CCSD(T) on a cluster": -7.0, "HSE06-D3(BJ)": -5.3, "rev-vdW-DF2": -3.7, "RPBE": -5.5, "ωB97M-V": -6.7}, "spread_in_decades": 3.3}, {"celsius": 200, "log10_per_second": {"r²SCAN+rVV10": -0.9, "CCSD(T) on a cluster": -3.0, "HSE06-D3(BJ)": -1.8, "rev-vdW-DF2": -0.5, "RPBE": -1.9, "ωB97M-V": -2.9}, "spread_in_decades": 2.5}, {"celsius": 300, "log10_per_second": {"r²SCAN+rVV10": 1.3, "CCSD(T) on a cluster": -0.5, "HSE06-D3(BJ)": 0.6, "rev-vdW-DF2": 1.6, "RPBE": 0.5, "ωB97M-V": -0.3}, "spread_in_decades": 2.1}, {"celsius": 400, "log10_per_second": {"r²SCAN+rVV10": 2.8, "CCSD(T) on a cluster": 1.3, "HSE06-D3(BJ)": 2.2, "rev-vdW-DF2": 3.1, "RPBE": 2.1, "ωB97M-V": 1.4}, "spread_in_decades": 1.8}]}, {"of": "Backwards from the path's end over the saddle. The molecule can desorb instead, so this doesn't rank gases by how readily they react.", "rates": [{"celsius": 100, "log10_per_second": {"r²SCAN+rVV10": -3.9, "CCSD(T) on a cluster": -6.7, "HSE06-D3(BJ)": -4.1, "rev-vdW-DF2": -3.1, "RPBE": null, "ωB97M-V": -6.2}, "spread_in_decades": 3.6}, {"celsius": 200, "log10_per_second": {"r²SCAN+rVV10": -1.0, "CCSD(T) on a cluster": -3.2, "HSE06-D3(BJ)": -1.1, "rev-vdW-DF2": -0.3, "RPBE": null, "ωB97M-V": -2.8}, "spread_in_decades": 2.9}, {"celsius": 300, "log10_per_second": {"r²SCAN+rVV10": null, "CCSD(T) on a cluster": null, "HSE06-D3(BJ)": 0.8, "rev-vdW-DF2": null, "RPBE": null, "ωB97M-V": null}}]}]}, "notes": ["Al112–C113 parted between intermediate 1 and the path's end, along a rough scan that rose by 0.04 eV at most and stayed below the highest saddle.", "Where two minima follow each other on the path, the saddle between them wasn't located. They can differ in conformation or in bonding."], "states": {"about": "All of these are r²SCAN+rVV10's, unless a key names another method. An atom's number is its place in the cell, and a bonded neighbour is any atom within about 1.3 times the sum of the covalent radii, which at a saddle can be a mere contact. Energies count from the surface before the step, with any arriving gas far away. An imaginary wavenumber is from DFT's curvature along a direction that the optimiser's model gave, so its size is a lower limit. Stiff vibrations are the harmonic ones above 1300 cm⁻¹, of the atoms around the reacting bonds alone. A slab's gap and edges are those of the whole thin slab at its k-points, surface states and underside included, so they aren't the material's own. Where a molecule has no bound empty level, its LUMO is a state of its box. The dipole is the whole cell's, and is positive where its positive end is on top.", "in_order": [{"state": "the surface before the step", "is": "a minimum", "lengths_Å": {"H102–C113": 2.9, "O105–H102": 0.98, "Al112–C113": 1.93}, "stiff_vibrations_per_cm": [1448, 1450, 3021, 3090, 3091, 3549], "bonded_neighbours_Å": {"H102": "O105 0.98", "O105": "H102 0.98, Si81 1.69, Al112 1.96", "Al112": "O98 1.73, O105 1.96, C113 1.93, Cl117 2.16", "C113": "H114 1.09, H116 1.09, H115 1.09, Al112 1.93"}, "bader_charges_e": {"H102": 0.65, "O105": -1.52, "Al112": 2.5, "C113": -0.75}, "gap_eV": {"r²SCAN+rVV10": 5.53, "HSE06-D3(BJ)": 6.41}, "band_edges_from_the_vacuum_eV": {"r²SCAN+rVV10": {"highest_filled": -7.33, "lowest_empty": -1.79}, "HSE06-D3(BJ)": {"highest_filled": -7.99, "lowest_empty": -1.58}}, "dipole_e_Å": -0.28}, {"state": "the arriving gas", "is": "a molecule of NH₃", "lengths_Å": {"N118–H119": 1.01}, "stiff_vibrations_per_cm": [1670, 1671, 3475, 3592, 3594], "bonded_neighbours_Å": {"N118": "H121 1.01, H119 1.01, H120 1.01", "H119": "N118 1.01"}, "bader_charges_e": {"N118": -1.05, "H119": 0.35}, "homo_lumo_gap_eV": {"r²SCAN+rVV10": 6.23, "HSE06-D3(BJ)": 6.76}}, {"state": "the path's start", "is": "a minimum", "energy_eV": -1.26, "lengths_Å": {"Al112–N118": 1.97, "H119–O105": 1.94, "H102–C113": 4.41, "N118–H119": 1.03, "O105–H102": 0.97, "Al112–C113": 1.94}, "bonded_neighbours_Å": {"H102": "O105 0.97", "O105": "H102 0.97, Si81 1.64", "Al112": "O98 1.71, C113 1.94, N118 1.97, Cl117 2.20", "C113": "H116 1.09, H114 1.09, H115 1.09, Al112 1.94", "N118": "H121 1.01, H120 1.03, H119 1.03, Al112 1.97", "H119": "N118 1.03"}, "bader_charges_e": {"H102": 0.63, "O105": -1.45, "Al112": 2.49, "C113": -0.74, "N118": -1.33, "H119": 0.47, "sum over the atoms from the gas": 0.01}, "gap_eV": {"r²SCAN+rVV10": 5.64, "HSE06-D3(BJ)": 6.44}, "dipole_e_Å": 0.19, "other_bonds_since_the_reactants": "O105–Al112 parted"}, {"state": "the saddle", "is": "a saddle", "energy_eV": 0.03, "lengths_Å": {"Al112–N118": 1.92, "H119–O105": 1.74, "H102–C113": 1.26, "N118–H119": 1.05, "O105–H102": 1.42, "Al112–C113": 2.06}, "angles_deg": {"H119–N118–Al112": 102, "C113–Al112–N118": 109, "N118–H119–O105": 144, "H102–O105–H119": 85, "O105–H102–C113": 167, "Al112–C113–H102": 71}, "imaginary_wavenumber_per_cm": 538, "bonded_neighbours_Å": {"H102": "C113 1.26", "O105": "Si81 1.58", "Al112": "O98 1.70, N118 1.92, C113 2.06, Cl117 2.12", "C113": "H114 1.09, H115 1.09, H116 1.10, H102 1.26, Al112 2.06", "N118": "H121 1.01, H120 1.03, H119 1.05, Al112 1.92", "H119": "N118 1.05"}, "bader_charges_e": {"H102": 0.39, "O105": -1.55, "Al112": 2.53, "C113": -0.69, "N118": -1.4, "H119": 0.51}, "gap_eV": {"r²SCAN+rVV10": 5.56, "HSE06-D3(BJ)": 6.43}, "dipole_e_Å": 0.38, "other_bonds_since_the_reactants": "O105–Al112 parted"}, {"state": "intermediate 1", "is": "a minimum", "energy_eV": -0.32, "lengths_Å": {"Al112–N118": 1.8, "H119–O105": 1.0, "H102–C113": 1.1, "N118–H119": 1.72, "O105–H102": 2.43, "Al112–C113": 2.45}, "other_bonds_since_the_reactants": "O105–Al112 parted"}, {"state": "the path's end", "is": "a minimum", "energy_eV": -1.06, "lengths_Å": {"Al112–N118": 1.81, "H119–O105": 1.0, "H102–C113": 1.09, "N118–H119": 1.74, "O105–H102": 2.85, "Al112–C113": 3.88}, "bonded_neighbours_Å": {"H102": "C113 1.09", "O105": "H119 1.00, Si81 1.60", "Al112": "O98 1.70, O106 1.94, N118 1.81, Cl117 2.16", "C113": "H115 1.09, H102 1.09, H116 1.09, H114 1.09", "N118": "H120 1.01, H121 1.01, Al112 1.81", "H119": "O105 1.00"}, "bader_charges_e": {"H102": 0.03, "O105": -1.51, "Al112": 2.55, "C113": 0.0, "N118": -1.51, "H119": 0.63}, "gap_eV": {"r²SCAN+rVV10": 5.34, "HSE06-D3(BJ)": 6.22}, "dipole_e_Å": 0.04, "other_bonds_since_the_reactants": "O106–Al112 formed, and O105–Al112 parted"}, {"state": "the surface after the step", "is": "a minimum", "lengths_Å": {"Al112–N118": 1.81, "H119–O105": 1.0, "N118–H119": 1.75}, "stiff_vibrations_per_cm": [1578, 2991, 3513, 3585], "bonded_neighbours_Å": {"O105": "H119 1.00, Si81 1.60", "Al112": "O98 1.70, O106 1.94, N118 1.81, Cl117 2.16", "N118": "H120 1.01, H121 1.01, Al112 1.81", "H119": "O105 1.00"}, "bader_charges_e": {"O105": -1.51, "Al112": 2.55, "N118": -1.51, "H119": 0.63}, "gap_eV": {"r²SCAN+rVV10": 5.36, "HSE06-D3(BJ)": 6.24}, "band_edges_from_the_vacuum_eV": {"r²SCAN+rVV10": {"highest_filled": -6.93, "lowest_empty": -1.58}, "HSE06-D3(BJ)": {"highest_filled": -7.68, "lowest_empty": -1.44}}, "dipole_e_Å": 0.05, "other_bonds_since_the_reactants": "O106–Al112 formed, and O105–Al112 parted"}, {"state": "the leaving gas", "is": "a molecule of CH₄", "lengths_Å": {"H102–C113": 1.09}, "bonded_neighbours_Å": {"H102": "C113 1.09", "C113": "H116 1.09, H115 1.09, H114 1.09, H102 1.09"}, "bader_charges_e": {"H102": -0.01, "C113": 0.02}, "homo_lumo_gap_eV": {"r²SCAN+rVV10": 9.74, "HSE06-D3(BJ)": 10.18}}]}, "structures": {"about": "Positions in Å of the reacting groups and the atoms that hold them, with the vacuum along +z. The slab is periodic in its plane, so two bonded atoms may be printed a cell apart. The minima and saddles are r²SCAN+rVV10's.", "the path's start": "Si81 5.07 12.23 12.75; O98 1.22 11.24 13.84; H102 4.91 10.55 14.21; O105 4.88 11.51 14.21; O106 1.28 14.87 14.30; Al112 1.16 11.51 15.53; C113 1.34 10.00 16.74; H114 1.48 10.30 17.78; H115 2.18 9.36 16.46; H116 0.45 9.37 16.71; Cl117 -0.52 12.84 16.01; N118 2.68 12.74 15.73; H119 3.52 12.33 15.31; H120 2.46 13.61 15.22; H121 2.90 13.00 16.69", "the saddle": "Si81 5.04 12.28 12.87; O98 1.33 11.28 13.84; H102 3.93 10.74 14.93; O105 4.78 11.70 14.31; O106 1.15 14.87 14.25; Al112 2.03 11.36 15.38; C113 3.41 9.84 15.63; H114 3.59 9.90 16.70; H115 4.16 9.18 15.19; H116 2.49 9.26 15.44; Cl117 0.68 11.19 17.00; N118 2.92 13.04 15.63; H119 3.85 12.87 15.19; H120 2.43 13.80 15.13; H121 3.03 13.33 16.60", "the path's end": "Si81 5.06 12.26 12.84; O98 1.23 11.52 13.66; H102 3.05 9.68 15.30; O105 4.87 11.62 14.29; O106 1.15 14.52 14.13; Al112 1.31 12.73 14.85; C113 2.34 9.14 15.93; H114 2.35 9.56 16.94; H115 2.64 8.10 15.97; H116 1.34 9.22 15.51; Cl117 -0.53 12.88 15.99; N118 2.86 12.74 15.79; H119 4.15 12.04 14.86; H120 3.19 13.62 16.17; H121 2.91 12.06 16.55"}, "run_times": ["search for the lowest product with the learned potential PET-MAD and D3(BJ), 2 runs (121 to 122 atoms): 578 to 729 s each on 16 vCPUs (AMD EPYC).", "first guesses at the step's saddles with the learned potential PET-MAD and D3(BJ), 2 runs (121 to 122 atoms): 319 to 384 s each on 16 vCPUs (Intel Xeon).", "relaxations with a learned potential, and not DFT, 3 runs (116 to 121 atoms): 42 to 52 s each on one shared H100.", "checks of the proposed structures with the learned potential PET-MAD and D3(BJ), 3 runs (121 to 122 atoms): 39 to 518 s each on 8 vCPUs (AMD EPYC, Intel Xeon).", "r²SCAN+rVV10 relaxation in our DFT code, with the learned potential PET-MAD choosing the steps, 15 runs (112 to 121 atoms): 32 to 271 s each on 16 vCPUs (AMD EPYC, Intel Xeon).", "r²SCAN+rVV10 single point in our DFT code, with a search for lower electronic states, 19 runs (112 to 121 atoms): 43 to 245 s each on 16 vCPUs (AMD EPYC, Intel Xeon).", "r²SCAN+rVV10 relaxation of a molecule in our DFT code, with the learned potential PET-MAD choosing the steps, 4 runs (4 to 10 atoms): 14 to 23 s each on 8 vCPUs (AMD EPYC).", "r²SCAN+rVV10 single point of a molecule in our DFT code, with a search for lower electronic states, 4 runs (4 to 10 atoms): 16 to 26 s each on 8 vCPUs (AMD EPYC).", "search for the step's paths with the learned potential PET-MAD and D3(BJ) (121 atoms): 13,335 s on 16 vCPUs (AMD EPYC).", "searches for saddles and their ends with a learned potential, and not DFT, 3 runs (121 atoms): 23 to 442 s each on one shared H100.", "turning groups about their bonds, with no energies: 2 s on 4 vCPUs (Intel Xeon).", "r²SCAN+rVV10 search for saddles and their ends in our DFT code, with the learned potential PET-MAD choosing the steps (121 atoms): 847 s on 16 vCPUs (AMD EPYC).", "rev-vdW-DF2 single point in our DFT code, with a search for lower electronic states, 2 runs (116 to 117 atoms): 38 to 58 s each on 16 vCPUs (AMD EPYC, Intel Xeon).", "RPBE single point in our DFT code, with a search for lower electronic states, 2 runs (116 to 117 atoms): 25 to 35 s each on 16 vCPUs (AMD EPYC).", "HSE06-D3(BJ) single point in our DFT code, with a search for lower electronic states (116 atoms): 28 s on one H100.", "ωB97M-V single point in our DFT code, with a search for lower electronic states (116 atoms): 33 s on one H100.", "rev-vdW-DF2 single point of a molecule in our DFT code, with a search for lower electronic states, 2 runs (4 to 5 atoms): 10 to 45 s each on 8 vCPUs (AMD EPYC, Intel Xeon).", "RPBE single point of a molecule in our DFT code, with a search for lower electronic states, 2 runs (4 to 5 atoms): 6 to 27 s each on 8 vCPUs (AMD EPYC, Intel Xeon).", "HSE06-D3(BJ) single point of a molecule in our DFT code, with a search for lower electronic states, 2 runs (4 to 5 atoms): 11 to 44 s each on 8 vCPUs (AMD EPYC, Intel Xeon).", "ωB97M-V single point of a molecule in our DFT code, with a search for lower electronic states, 2 runs (4 to 5 atoms): 31 to 154 s each on 8 vCPUs (AMD EPYC, Intel Xeon).", "HSE06-D3(BJ) single point in our DFT code, with a search for lower electronic states (117 atoms): 19 s on one H200.", "ωB97M-V single point in our DFT code, with a search for lower electronic states (117 atoms): 27 s on one H200.", "rev-vdW-DF2 single points on 4 structures in our DFT code, with a search for lower electronic states (121 atoms): 187 s on 16 vCPUs (AMD EPYC).", "RPBE single points on 4 structures in our DFT code, with a search for lower electronic states (121 atoms): 216 s on 16 vCPUs (Intel Xeon).", "HSE06-D3(BJ) single points on 4 structures in our DFT code, with a search for lower electronic states (121 atoms): 76 s on one H100.", "ωB97M-V single points on 4 structures in our DFT code, with a search for lower electronic states (121 atoms): 125 s on one H100.", "r²SCAN+rVV10 force constants by finite differences in our DFT code, 5 runs (116 to 121 atoms): 609 to 1,590 s each on 16 vCPUs (AMD EPYC, Intel Xeon).", "r²SCAN+rVV10 force constants by finite differences in our DFT code, 2 runs (4 to 5 atoms): 44 to 207 s each on 8 vCPUs (AMD EPYC, Intel Xeon).", "single points of a molecule or a capped cluster in HSE06-D3(BJ), ωB97M-V, r²SCAN+rVV10, in a triple-zeta basis, in our DFT code, 7 runs (4 to 24 atoms): 3 to 20 s each on 8 vCPUs (AMD EPYC, Intel Xeon).", "CCSD(T) of a molecule or a capped cluster in a triple-zeta basis, with MP2 in a quadruple-zeta one, in our DFT code, 5 runs (19 to 24 atoms): 93 to 401 s each on 16 vCPUs (AMD EPYC, Intel Xeon).", "CCSD(T) of a molecule or a capped cluster in a triple-zeta basis, with MP2 in a quadruple-zeta one, in our DFT code, 2 runs (4 to 5 atoms): 3 to 6 s each on 8 vCPUs (AMD EPYC, Intel Xeon)."]}